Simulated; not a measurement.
{"material": "amorphous Hf₅₂Lu₄₈ oxide", "family": "amorphous high-κ oxides", "design": {"base": "Hf", "second": "Lu", "second_percent": 48, "third": null, "third_percent": 0, "fourth": null, "fourth_percent": 0, "nitrogen": 0}, "nominal_atomic_percent": {"Hf": 18.84, "Lu": 17.39, "O": 63.77}, "method": "One cell of this glass, which learned potentials quenched from the melt and DFT then relaxed. One cell's values scatter about the glass's. Springs kept the hot anions from pairing. So fast a quench leaves more disorder than a real glass has, and the composition may really crystallise or unmix. VASP then calculated the cells in r²SCAN+rVV10 at one k-point, without spin. A cell counts as relaxed if no force is over 0.15 eV/Å. A learned potential proposes how the ions follow a strain or a field, and directions in which it slides are pinned. That can leave one cell's modulus a fifth too high. The moduli are Voigt's averages, an upper bound. Neighbours are counted within 1.32 times the cation's usual distance to its three nearest anions, and their means are over the cations. The mean bond length averages each kind of bond's median. The formation energy is from the elements' crystals and molecules, whose runs had their own cutoff and k-meshes, with no correction. The electrons' responses are plain r²SCAN's. The spectrum is of independent electrons on a finer mesh, with the empty bands raised by HSE06's shift. Tauc's line is fitted where α is 30,000 to 200,000 per cm, and no gap is given where it ends well below the cells' lowest transitions. The index is at 633 nm, from ε∞ in a finite field, with that spectrum's dispersion.", "check_against_measurements": {"summary": "Against measurements on dense films and bulk glasses of oxides and oxynitrides, this method's mean error, and its root-mean-square error in a change, were: density 1% low and 5% (45 cases); Young's modulus 18% low and 21% (29 cases); index 1% high and 3% (34 cases); dielectric constant κ 3% low and 37% (76 cases); Tauc gap 13% low and 23% (31 cases, and 1 with no value). Over amorphous materials of all sorts, they were 1% high and 2% for 50 bond lengths, and 1% high and 13% for 53 coordination numbers. No formation energy or thermal conductivity was compared.", "properties": {"density": {"bar": "met", "least_change_taken_as_resolved": "12%"}, "Young's modulus": {"bar": "missed, with an error in a change of 21% (23% among films), against a bar of 11% and 64% for predicting no change", "least_change_taken_as_resolved": "26%"}, "refractive index": {"bar": "missed, with an error in a change of 4.1% among films, against a bar of 3.5% and 19% for predicting no change", "least_change_taken_as_resolved": "7%"}, "dielectric constant κ": {"bar": "missed, with an error in a change of 37% (45% among films), against a bar of 15% and 90% for predicting no change", "least_change_taken_as_resolved": "57%"}, "Tauc gap": {"bar": "missed, with an error in a change of 23%, against a bar of 9% and 39% for predicting no change", "least_change_taken_as_resolved": "26%"}, "mean bond length": {"bar": "missed, with an error in a change of 2.7% among films, against a bar of 2% and 22% for predicting no change", "least_change_taken_as_resolved": "4%"}, "mean coordination number": {"bar": "missed, with an error in a change of 13% (15% among films), against a bar of 10% and 69% for predicting no change", "least_change_taken_as_resolved": "17%"}}}, "atoms_in_the_cell": {"Hf": 19, "Lu": 18, "O": 65}, "density_g_per_cm3": 9.475, "youngs_modulus_gpa": 144.878, "mean_coordination": 6.486, "mean_bond_length_angstrom": 2.183, "formation_energy_ev_per_atom": -3.747, "static_dielectric_constant": 16.849, "refractive_index": 2.045, "tauc_gap_ev": 5.44, "bulk_modulus_gpa": 117.244, "shear_modulus_gpa": 55.978, "electronic_dielectric_constant": 4.066, "hse06_gap_between_levels_at_gamma_ev": 5.485, "failures": [], "structure_from_the_learned_potential": {"cubic_cell_side_angstrom": 11.093, "positions_angstrom": {"Hf": [[9.102, 9.372, 2.837], [2.874, 0.097, 3.587], [6.33, 7.064, 3.096], [0.637, 6.126, 6.593], [3.56, 4.802, 6.923], [5.978, 4.269, 9.099], [6.417, 7.917, 10.982], [0.417, 7.36, 3.437], [8.457, 6.414, 5.424], [1.562, 4.8, 1.3], [6.521, 10.911, 5.497], [3.057, 6.544, 9.874], [8.38, 10.879, 0.092], [0.673, 9.429, 5.981], [0.372, 8.225, 10.83], [10.901, 0.437, 8.957], [5.537, 1.375, 10.556], [7.975, 1.496, 3.069], [2.803, 9.764, 9.077]], "Lu": [[9.207, 6.407, 0.871], [8.893, 5.743, 8.863], [6.324, 10.407, 8.506], [1.792, 2.962, 4.495], [5.572, 10.703, 2.048], [8.721, 2.785, 10.124], [11.057, 1.874, 1.607], [5.802, 7.223, 7.55], [2.416, 2.971, 9.728], [3.499, 1.285, 7.269], [3.755, 8.661, 5.486], [3.564, 5.67, 4.01], [5.082, 3.593, 1.761], [9.111, 8.97, 7.92], [10.029, 4.282, 3.678], [9.32, 3.038, 6.651], [3.55, 8.191, 1.656], [6.127, 3.198, 5.309]], "O": [[2.026, 9.659, 4.346], [4.046, 3.777, 5.149], [8.154, 4.466, 5.117], [5.551, 1.267, 6.5], [4.39, 5.528, 8.722], [10.735, 5.838, 2.214], [10.811, 3.006, 5.18], [10.086, 2.18, 8.428], [2.117, 6.704, 2.53], [9.783, 7.416, 10.04], [7.376, 1.0, 9.64], [8.438, 7.429, 3.406], [1.529, 7.534, 5.265], [0.739, 9.607, 9.415], [9.266, 4.736, 10.729], [4.366, 7.659, 3.643], [10.008, 1.147, 10.869], [4.502, 1.552, 1.11], [1.828, 0.883, 9.057], [8.313, 9.012, 0.937], [0.964, 3.173, 0.194], [10.849, 8.457, 1.684], [9.332, 10.226, 9.549], [6.404, 3.29, 10.918], [5.458, 9.377, 6.624], [4.35, 0.018, 9.079], [1.464, 1.232, 2.908], [0.666, 3.638, 2.749], [2.726, 1.207, 5.311], [10.666, 10.665, 7.12], [5.767, 8.593, 1.815], [7.846, 1.618, 5.144], [7.82, 10.326, 6.902], [1.889, 4.969, 5.464], [4.596, 7.1, 0.08], [4.848, 10.643, 4.205], [6.6, 7.006, 5.136], [8.129, 7.084, 7.254], [10.081, 5.085, 7.173], [2.428, 9.842, 7.055], [3.943, 8.156, 8.696], [6.984, 8.544, 9.068], [7.145, 0.998, 1.234], [10.497, 9.078, 4.292], [6.205, 2.468, 3.225], [7.872, 3.795, 8.409], [1.942, 5.967, 8.105], [6.136, 10.238, 10.897], [4.556, 2.609, 9.26], [5.542, 5.261, 3.094], [9.193, 2.854, 2.344], [1.155, 6.382, 10.916], [6.777, 6.098, 9.52], [10.83, 7.959, 7.033], [5.667, 4.371, 7.061], [4.093, 6.637, 6.146], [2.459, 8.532, 10.796], [9.493, 0.13, 2.111], [10.44, 6.204, 4.761], [3.479, 10.246, 1.88], [3.117, 4.707, 10.929], [7.157, 6.516, 1.184], [2.547, 3.174, 7.607], [7.477, 10.459, 3.604], [3.118, 4.141, 2.509]]}}, "structure_relaxed_by_dft": {"cubic_cell_side_angstrom": 10.993, "positions_angstrom": {"Hf": [[9.14, 9.397, 2.895], [2.757, 10.922, 3.421], [6.338, 6.876, 3.19], [0.626, 6.117, 6.531], [3.382, 4.635, 6.963], [5.917, 4.246, 8.992], [6.3, 7.772, 0.003], [0.565, 7.472, 3.386], [8.591, 6.559, 5.547], [1.504, 4.802, 1.287], [6.445, 10.747, 5.462], [3.002, 6.482, 9.82], [8.166, 10.556, 10.836], [0.59, 9.358, 6.199], [0.363, 8.341, 10.523], [10.767, 0.667, 9.017], [5.512, 1.274, 10.293], [7.932, 1.513, 3.005], [2.796, 9.683, 8.923]], "Lu": [[9.18, 6.562, 0.925], [8.764, 5.737, 8.84], [6.031, 9.93, 8.412], [1.703, 2.835, 4.376], [5.674, 10.56, 2.113], [8.553, 2.858, 10.229], [10.891, 1.897, 1.569], [5.692, 6.881, 7.265], [2.64, 2.68, 9.946], [3.541, 1.284, 6.96], [3.683, 8.54, 5.341], [3.52, 5.492, 4.027], [4.996, 3.531, 1.652], [9.074, 8.945, 8.066], [9.867, 4.369, 3.608], [9.151, 3.067, 6.553], [3.458, 8.242, 1.739], [6.053, 3.331, 5.072]], "O": [[2.118, 9.07, 3.514], [3.856, 3.482, 5.267], [8.145, 4.619, 5.076], [5.522, 1.314, 6.223], [4.304, 5.478, 8.646], [10.709, 5.868, 2.161], [10.661, 3.013, 5.1], [9.991, 2.344, 8.423], [2.159, 6.533, 2.563], [9.739, 7.326, 9.898], [7.322, 0.754, 9.363], [8.433, 7.471, 3.505], [1.564, 7.653, 5.46], [0.995, 8.713, 8.579], [9.157, 4.793, 10.733], [4.399, 7.406, 3.618], [9.728, 1.134, 10.805], [4.079, 1.903, 0.51], [1.725, 0.592, 9.349], [8.184, 8.945, 1.1], [0.926, 3.165, 0.131], [10.739, 8.449, 1.658], [9.982, 9.91, 9.902], [6.391, 3.224, 10.789], [5.437, 9.147, 6.455], [4.3, 0.137, 8.83], [1.497, 1.198, 2.699], [0.594, 3.614, 2.686], [2.403, 0.957, 5.175], [10.485, 10.627, 7.29], [5.733, 8.453, 1.918], [7.83, 1.827, 5.028], [7.679, 10.205, 6.949], [1.814, 4.891, 5.462], [4.43, 7.049, 0.185], [4.696, 10.4, 4.214], [6.626, 6.916, 5.193], [7.911, 7.16, 7.371], [9.871, 5.203, 7.041], [2.539, 9.918, 6.842], [4.271, 8.255, 8.73], [7.468, 8.863, 9.559], [7.161, 0.891, 1.095], [10.58, 9.209, 4.352], [5.942, 2.135, 3.057], [7.781, 3.797, 8.378], [1.9, 5.883, 8.052], [5.824, 10.139, 10.846], [4.742, 2.59, 8.899], [5.597, 4.956, 3.343], [8.959, 2.981, 2.201], [1.196, 6.462, 10.866], [6.636, 6.186, 9.512], [10.296, 7.842, 6.678], [5.647, 4.517, 6.92], [3.942, 6.475, 6.061], [2.383, 8.767, 10.733], [9.538, 0.295, 2.41], [10.503, 6.228, 4.662], [3.639, 10.391, 1.72], [3.123, 4.683, 10.853], [7.079, 6.368, 1.284], [2.47, 2.998, 7.752], [7.423, 10.402, 3.645], [3.064, 4.009, 2.502]]}}, "run_times": ["melt and quench on the learned potential PET-MAD-S 1.6 (with VASP's single points, to correct its pressure), 6 runs (97 to 102 atoms): 7,637 to 10,119 s each on 4 vCPUs (AMD EPYC).", "r²SCAN+rVV10 relaxation in VASP, 6 runs (97 to 102 atoms): 1,238 to 6,608 s each on 16 vCPUs (AMD EPYC, Intel Xeon).", "r²SCAN response to a field in VASP, 4 runs (97 to 102 atoms): 4,229 to 5,695 s each on 16 vCPUs (AMD EPYC).", "r²SCAN+rVV10 force constants in VASP, 4 runs (97 to 102 atoms): 973 to 2,011 s each on 16 vCPUs (AMD EPYC, Intel Xeon).", "r²SCAN+rVV10 elastic constants in VASP, 6 runs (97 to 102 atoms): 1,584 to 3,689 s each on 16 vCPUs (AMD EPYC, Intel Xeon).", "HSE06 levels in VASP, 4 runs (97 to 102 atoms): 506 to 775 s each on 16 vCPUs (AMD EPYC).", "r²SCAN optical spectrum in VASP, 4 runs (97 to 102 atoms): 1,312 to 2,036 s each on 16 vCPUs (AMD EPYC, Intel Xeon)."]}